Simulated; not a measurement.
{"formula": "LaMg2Sn", "space_group": "P4/mmm", "property": "Bader charges", "method": {"name": "r²SCAN, with Bader's analysis of the density", "program": "our DFT code", "known_error": "In our tests on over 100 crystals, our DFT code's and VASP's mean charges of an element differed by 0.01 e in the median, and by about 0.3 e at most, in perchlorates, where our DFT code's match a calculation with all the electrons."}, "notes": ["A Bader charge is not an oxidation state: in a salt it's usually smaller, and in an alloy it also counts how the atoms share the space.", "Our own script averages the atoms' charges, and gives any maximum of the density on a bond between two like atoms of a non-metal or metalloid to those atoms.", "Electrons between the atoms, as in an electride, count as an atom's unless the density has a maximum there.", "The values leave out spin–orbit coupling."], "values": {"mean_charges_e": {"La": 1.0, "Mg": 0.57, "Sn": -2.14}, "mean_basin_volumes_Å3": {"La": 26.6, "Mg": 17.3, "Sn": 46.3}}, "structure": {"cell": {"a": 4.673, "c": 4.92}, "sites": [["La", "1a", 0, 0, 0], ["Mg", "2e", 0, 0.5, 0.5], ["Sn", "1c", 0.5, 0.5, 0]], "relaxed_in": "r²SCAN", "starting_structure": "a calculated one from the Alexandria database"}, "ground_state": {"method": "r²SCAN", "program": "our DFT code", "energy_above_hull_meV_per_atom": 91, "magnetic_order": "none"}, "run_times": {"this_property": ["Our DFT code, r²SCAN single point with Bader charges (4 atoms, 2,016 k-points): 20 s on 4 vCPUs (AMD EPYC)."]}}